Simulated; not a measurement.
{"formula": "Y4Ge2C", "space_group": "Cmce", "property": "Bader charges", "method": {"name": "r²SCAN, with Bader's analysis of the density", "program": "our DFT code", "known_error": "In our tests on over 100 crystals, our DFT code's and VASP's mean charges of an element differed by 0.01 e in the median, and by about 0.3 e at most, in perchlorates, where our DFT code's match a calculation with all the electrons."}, "notes": ["A Bader charge is not an oxidation state: in a salt it's usually smaller, and in an alloy it also counts how the atoms share the space.", "Our own script averages the atoms' charges, and gives any maximum of the density on a bond between two like atoms of a non-metal or metalloid to those atoms.", "Electrons between the atoms, as in an electride, count as an atom's unless the density has a maximum there."], "caution": "The crystal's structure or ground state is in some doubt; see the notes after the results.", "values": {"mean_charges_e": {"Y": 1.69, "Ge": -2.24, "C": -2.27}, "mean_basin_volumes_Å3": {"Y": 16.9, "Ge": 40.9, "C": 18.0}}, "structure": {"cell": {"a": 6.584, "b": 14.948, "c": 6.798}, "sites": [["Y", "8e", 0.25, 0.0128, 0.25], ["Y", "8f", 0, 0.1691, 0.9512], ["Ge", "8f", 0, 0.1366, 0.5198], ["C", "4a", 0, 0, 0]], "relaxed_in": "r²SCAN", "starting_structure": "a calculated one from the Alexandria database"}, "ground_state": {"method": "r²SCAN", "program": "our DFT code", "energy_above_hull_meV_per_atom": 31, "magnetic_order": "none"}, "notes_on_the_results": {"notes": ["The remaining notes are on the crystal's structure and ground state.", "The ground state's bands, in r²SCAN, touch or overlap only slightly, and that functional can close a real gap."]}, "run_times": {"this_property": ["Our DFT code, r²SCAN single point with Bader charges (14 atoms, 288 k-points): 15 s on 16 vCPUs (AMD EPYC)."]}}